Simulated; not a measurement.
{"formula": "MgCoSi2O6", "space_group": "Pbca", "property": "relaxed structure and formation energy", "method": {"name": "r²SCAN+U (U = 2.3 eV on Co)", "program": "dft", "known_error": "On oxides and halides with a U in our tests, it missed measured formation enthalpies by 0.03 eV per atom and volumes by 1% on average. Its competing phases and elements may have used any of our builds. Put on one zero, their energies agreed within 0.13 meV per atom in nine of ten, but about one magnetic run in fifty ended in another state."}, "notes": ["A learned potential took the relaxation's first steps, and DFT finished it. No distortion of lower symmetry was looked for, except any that an order of spins or orbitals brings, so the crystal may be unstable against one.", "The hull is built from a list of measured and predicted phases of these elements, in the same method. Most of those were relaxed by a learned potential and then loosely by DFT, which in a few left the potential's cell as it was.", "The energies of the metals with a U, and of O₂, F₂ and Cl₂, each have a shift that is fitted to measured formation enthalpies.", "A label such as Si1 counts that element's sites, in the structure's order.", "The formation energy is relative to hcp Mg, Co's fitted energy, diamond Si and O₂'s fitted energy.", "The relaxed crystal is itself among the listed phases, one from the Materials Project.", "In our tests on oxides, the gap in r²SCAN with a U missed measured ones by 0.5 eV on average, and was about as often too wide as too narrow.", "r²SCAN+U can choose the wrong magnetic order, or give one to a crystal that really has none."], "caution": "Some of these results are doubtful; see the notes after them.", "structure": {"cell": {"a": 5.191, "b": 18.239, "c": 8.874}, "sites": [["Mg", "8c", 0.1293, 0.1243, 0.155], ["Co", "8c", 0.1366, 0.1235, 0.5129], ["Si", "8c", 0.0525, 0.7279, 0.6591], ["Si", "8c", 0.2061, 0.0266, 0.8364], ["O", "8c", 0.0403, 0.6837, 0.1629], ["O", "8c", 0.0494, 0.6899, 0.4968], ["O", "8c", 0.096, 0.5526, 0.6983], ["O", "8c", 0.1711, 0.1962, 0.727], ["O", "8c", 0.1932, 0.567, 0.985], ["O", "8c", 0.204, 0.5624, 0.3376]], "relaxed_in": "r²SCAN+U (U = 2.3 eV on Co)", "before_relaxation": {"source": "a calculated one from the Materials Project", "space_group": "Pbca", "cell": {"a": 5.285, "b": 18.449, "c": 9.063}, "sites": [["Mg", "8c", 0.1177, 0.1245, 0.1522], ["Co", "8c", 0.1235, 0.1238, 0.508], ["Si", "8c", 0.0644, 0.7276, 0.6598], ["Si", "8c", 0.2151, 0.0256, 0.8364], ["O", "8c", 0.0546, 0.684, 0.1624], ["O", "8c", 0.0668, 0.688, 0.5007], ["O", "8c", 0.0806, 0.5511, 0.7052], ["O", "8c", 0.1642, 0.1973, 0.7313], ["O", "8c", 0.1982, 0.5673, 0.9852], ["O", "8c", 0.213, 0.5634, 0.3384]]}}, "values": {"formation_energy_eV_per_atom": -2.777, "energy_above_hull_meV_per_atom": 0, "band_gap_eV": 3.76, "gap_is_direct": false, "least_direct_gap_eV": 3.8, "density_g_per_cm3": 3.72, "volume_Å3_per_atom": 10.5, "magnetic_order": "antiferromagnetic", "kind_of_order_is_decided_in_this_method": false, "net_moment_μB_per_formula_unit": 0.0, "dimensions_of_bonding": 3, "is_polar": false, "nearest_neighbours_Å": {"Si–O": 1.6, "Co–O": 2.0, "Mg–O": 2.03}, "neighbours": {"Mg": "6 O at 2.03 to 2.16 Å [MgO₆ octahedron, angles 82 to 97°]", "Co": "6 O at 2.00 to 2.51 Å", "Si1 and Si2": "4 O at 1.60 to 1.67 Å [SiO₄ tetrahedron, angles 101 to 117°]", "O1 and O6": "1 Si at 1.61 to 1.62 Å, 2 Mg at 2.03 to 2.16 Å and 1 Co at 2.08 to 2.12 Å", "O2 and O5": "1 Si at 1.60 Å, 1 Mg at 2.03 to 2.05 Å and 1 Co at 2.00 to 2.04 Å", "O3 and O4": "2 Si at 1.64 to 1.67 Å (129 to 135° apart) and 1 Co at 2.32 to 2.51 Å"}, "shortest_distances_of_other_pairs_Å": {"Co–Si": 2.81, "Mg–Co": 2.96, "Si–Si": 3.02, "Mg–Mg": 3.1, "Mg–Si": 3.16}, "lowest_mixture_of_other_formulas": [{"formula": "MgSiO3", "space_group": "P2_1/c", "share_of_atoms": 0.5, "formation_energy_eV_per_atom": -3.158, "structure_is_from": "the Materials Project"}, {"formula": "Co2SiO4", "space_group": "Pnma", "share_of_atoms": 0.35, "formation_energy_eV_per_atom": -2.073}, {"formula": "SiO2", "space_group": "P3_221", "share_of_atoms": 0.15, "formation_energy_eV_per_atom": -3.12, "structure_is_from": "the Materials Project"}], "energy_above_that_mixture_meV_per_atom": -5}, "notes_on_the_results": {"notes": ["The lowest orders that were compared lie within 1 meV per magnetic atom of each other, so in this method the crystal would order only below about 10 K, if at all, unless other pairs of spins couple more strongly.", "Through its 6 O, Mg shares edges with 2 Mg and 3 Co, and corners with 6 Si. Through its 6 O, Co shares edges with 3 Mg and 1 Si, and corners with 6 Si. Through its 4 O, Si1 shares an edge with 1 Co, and corners with 3 Mg, 2 Co and 2 Si (Si–O–Si 135°). Through its 4 O, Si2 shares corners with 3 Mg, 4 Co and 2 Si (Si–O–Si 129°).", "Another structure of this formula, one from the Materials Project in space group C2/c, lies 29 meV per atom above the crystal.", "The magnetic order is undecided, since the lowest states are too close to rank with confidence.", "Occupations of the d shells' natural orbitals, out of 1 for each spin, with U = 2.3 eV on Co: Co, majority 1.00 × 4, 0.99 and minority 1.00, 0.99, 0.13, 0.07, 0.05.", "The electrons with a U may settle in several states, and this is the lowest that a search found in this cell.", "The band gap is indirect, from Γ to the zone-boundary point k = (0.5, 0, 0). The least direct gap lies at a point near k = (0.28, 0, 0.33). Here k is in the reciprocal axes of the conventional cell."]}, "run_times": {"relaxation_and_ground_state": ["The learned potential PET-OMat, first guess at the structure, which DFT may not use (80 atoms): 16 s on 4 vCPUs (AMD EPYC).", "r²SCAN+U single point, 38 runs (spin-polarised): from 23 s (80 atoms, 8 k-points, light settings) to 4.8 min (80 atoms, 48 k-points) on 16 vCPUs (Intel Xeon), summing to 35 min.", "r²SCAN+U single point (80 atoms, 8 k-points, light settings): 40 s on 4 vCPUs (Intel Xeon).", "r²SCAN+U search for the lowest filling of the orbitals, 2 runs (80 atoms, 6 k-points, spin-polarised, light settings): 2.5 to 19 min each on 16 vCPUs (Intel Xeon).", "r²SCAN+U relaxation (80 atoms, 12 k-points, spin-polarised, 7 steps): 98 s on 16 vCPUs (Intel Xeon).", "r²SCAN+U single point with band energies, 2 runs (80 atoms, 48 k-points, spin-polarised): 2.9 min (bands at 22 k-points) and 3.8 min (bands at 18 k-points) on 16 vCPUs (Intel Xeon).", "Together these used 17 vCPU-hours."]}}